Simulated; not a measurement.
{"what": "the O 1s, W 4f and Zr 3d XPS lines at a defect", "defect": "a vacancy of W", "place": "in the electrode's outer plane at interface 1", "stack": "orthorhombic Hf₀.₅Zr₀.₅O₂ between W(001) electrodes with 6.0 more O per nm²", "series": ["XPS lines: The electrode's outermost W site at interface 1, in a stack of orthorhombic Hf₀.₅Zr₀.₅O₂ between W(001) electrodes with 6.0 more O per nm², by what takes it"], "model": "The clean cell has 274 atoms and an area of 133 Å², with sides of 11.4 and 11.7 Å. It repeats the electrode and the oxide with no vacuum, so it's a shorted capacitor with two interfaces, whose outer planes of metal are 18.6 Å apart. The electrode is 6 atomic planes of bcc W(001). It's strained by +3.0% and −1.2% in the plane, to fit the oxide, which has r²SCAN's lattice. The oxide has 8 O atoms beyond its formula for each interface. Its interior is polarised across the layers, from interface 2 towards interface 1, and its planes of Hf and Zr alternate. From interface 1 to 2, its planes of 10 cations have 18, 20, 20, 20, 20, 20 and 18 O atoms before, between and after them. The learned potential PET-MAD annealed its faces from 2200 K, with springs that kept the electrode whole and the layers from mixing. r²SCAN took the lowest of 3 such stacks, tried 14 local disturbances on it (none of the last round lowered it by over 0.06 eV), and relaxed its atoms and period. It is one model, and a real interface has many structures. ", "method": "XPS binding energies by ΔSCF in VASP 6.6.1, with plane waves to 420 eV and PAW potentials, in the meta-GGA r²SCAN, the meta-GGA LAK and the GGA PBEsol, each self-consistent. A binding energy is the total energy with one core electron taken from one atom, less the ground state's, with the atoms held. The valence electrons relax about the hole. The hole is spherical and has no spin, and the other core electrons are frozen, so there are no multiplets, spin–orbit splittings, satellites or widths. The structures were relaxed beforehand in our DFT code's r²SCAN. The runs have the one k-point (¼, ¼, 0), 0.2 eV of Gaussian smearing and no spin. The electron goes to the Fermi level, so the cell stays neutral. The hole's periodic images are removed by this study's own model of a Gaussian charge between grounded plates, with the oxide's calculated optical permittivity. The metal's electrons screen the hole, partly on its own atom, whose gain is counted in the bands within about 1 eV of the Fermi level. Holes are made only in the metal and within about 5.5 Å of it, since in so small a cell a further one and its images can pull the oxide's conduction band down to the Fermi level. The defect has the lowest form that a search found near its site, from starts that were built by rule or proposed by learned potentials. It's named as it was built, and its bonds show what it became. Only a few of the added and near atoms have a hole. Most near ones were picked for a bond to an added atom or for the largest change of their potential in our DFT code, so they aren't typical. The Fermi level sets its charge. Its own images are removed by that model too, with the static permittivity and a charge that is fitted to the far atoms' levels. The PAW files are Hf_sv_GW, O, W_sv_GW and Zr_sv. Where mixing didn't settle, a run went on by direct minimisation, and any error from FEXCP is that first try's.", "known_errors": "Against measurements, this study's HSE06 values (r²SCAN's at metals) were off on average by 0.32 eV (28.4%) in 55 shifts of atoms at interfaces or defects (with the right sign in 50 of the 51 of 0.3 eV or more), 0.33 eV (12.1%) in 16 shifts between layers (with the right sign in 16 of the 16 of 0.3 eV or more) and 0.42 eV (42% of a typical shift of 1 eV) in 38 lines counted from another element's or from a metal's Fermi level. Our marks are 25% with nine right signs in ten for each of the first two groups, and 0.5 eV for the third. By those, the first misses. Without GeO₂'s values, whose miss led us to change Ge's PAW file, the first group was 0.29 eV (26.6%) off, and the first misses. 49 more measured values have no calculated one. A measured peak's assignment to a bonding is itself often inferred, and some were measured on another shell, as Ga's and Ge's 3d. Of the shifts in the first two groups, O's 12 were 0.50 eV (32.1%) off; W's 3 were 0.08 eV (22%) off, too small. As a test of the frozen core, HSE06's shifts between gas molecules were set against all-electron ΔSCF in PySCF: O 1s was, on average over 15 shifts, 0.02 eV (1%) off; W 4f was, in one shift, 0.20 eV (5%) too large; Zr 3d was, in one shift, 0.09 eV (4%) too large. The oxide's binding energies include this model's interface dipole, and are probably too high: against 18 measurements, such stacks' barriers for electrons in our DFT code's HSE06 were 0.8 eV off on average (25%) with oxidised interfaces and 1.3 eV (42%) with stoichiometric ones, mostly too low. In r²SCAN, in two stacks on Ru, a 4 × 4 mesh of k-points lowered the metal's line by 0.12 to 0.13 eV, which can be most of a metal atom's shift, and six of the oxide's by up to 0.06 eV (6% of a shift of 1 eV). In four stacks, twice the area moved eight of the oxide's lines by −0.07 to +0.12 eV. It raised most those whose hole draws part of an electron into the oxide, as happens where the barrier is low. ", "notes": ["With the defect, O88 lies 2.0 Å from its own site in the clean stack; 14 bonds beyond the defect's own atoms have formed or broken, so the changes include a rearrangement of the stack.", "No value is given where the hole and its periodic images pull an empty level of the oxide down to the Fermi level, and so draw electrons from the metal, which sudden photoemission need not do. That is so in r²SCAN, LAK and PBEsol for Zr212 in the clean stack.", "A hole within 3.5 Å of the metal can take much of an electron from it. Its value is then that of this well-screened state, which lies up to about 1 eV under the poorly screened one, may hold only part of the line's intensity, and doesn't count in a mean line. That is so in r²SCAN, LAK and PBEsol for Zr94 in the clean stack, Zr96 in the clean stack, Zr93 in the clean stack and Zr93 with the defect."], "conventions": "A shift is positive where the binding energy is higher, and counts from a layer's mean line in the clean stack: O 1s and Zr 3d from that of the orthorhombic Hf₀.₅Zr₀.₅O₂ and W 4f from that of the electrode. A mean line is that of the layer's regular inner atoms, with their mean initial state and the mean screening of up to three of them. In the oxide they are those 3 to 5.5 Å from the metal, which screens them more than it would a thick film, and so unevenly that this zero is uncertain by a few tenths of an eV. A shift's initial-state part is that of the core's Kohn–Sham level in the ground state, and its final-state part is the rest, which comes from how the hole is screened. Each binding energy is calculated as a difference from the same line in a gas, and put on an absolute scale by the measured O 1s at 539.9 eV in H₂O (as given in Huang, J. Chem. Theory Comput., 20, 7990, 2024) and W 4f₇/₂ at 37.92 eV in W(CO)₆ (as given in Chen, Lawrence Berkeley Laboratory preprint LBL-11443, 1980). A shift uses no measured value. Bader charges are our DFT code's, in r²SCAN, without the hole. Atoms keep their numbers in the clean stack. A depth counts from the plane that divides two layers, which an interface's own atoms can lie on either side of. Added atoms follow the last. A change is an atom's binding energy with the defect, less its own in the clean stack. Places in Å count from the defect's centre, with z across the layers.", "mean_lines_of_the_clean_stack": [{"line": "W 4f", "layer": "electrode", "inner_atoms": 26, "of_which_a_hole_counts_in_the_mean": 1, "shift_eV": "the zero", "W 4f₇/₂ binding energy from the Fermi level, eV": {"r²SCAN": 30.98, "LAK": 31.03, "PBEsol": 31.05}, "standard_deviation_of_their_initial_state_shifts_in_PBEsol_eV": 0.02}, {"line": "Zr 3d", "layer": "orthorhombic Hf₀.₅Zr₀.₅O₂", "inner_atoms": 5, "of_which_a_hole_counts_in_the_mean": 0, "shift_eV": "the zero", "standard_deviation_of_their_initial_state_shifts_in_PBEsol_eV": 0.2}, {"line": "O 1s", "layer": "orthorhombic Hf₀.₅Zr₀.₅O₂", "inner_atoms": 40, "of_which_a_hole_counts_in_the_mean": 3, "shift_eV": "the zero", "O 1s binding energy from the Fermi level, eV": {"r²SCAN": 530.7, "LAK": 530.65, "PBEsol": 530.83}, "standard_deviation_of_their_initial_state_shifts_in_PBEsol_eV": 0.27, "part of the line that is screening by the other layers, in the continuum model, eV": -0.27}], "the_same_atoms_in_the_clean_stack": [{"atom": "O88", "place": "1.5 Å outside the electrode's outer plane at interface 1", "bonds_angstrom": {"W70": 2.037, "W78": 2.084, "Zr93": 2.156, "Zr98": 2.195}, "bader_charge": -1.27, "O 1s shift, eV": {"r²SCAN": 0.28, "LAK": 0.2, "PBEsol": 0.39}, "parts_of_PBEsol's_shift_eV": {"initial_state": 0.92, "final_state": -0.53}, "O 1s binding energy from the Fermi level, eV": {"r²SCAN": 530.98, "LAK": 530.85, "PBEsol": 531.23}}, {"atom": "W65", "place": "1.5 Å into the electrode from the electrode's outer plane at interface 1", "bonds_angstrom": {"W66": 2.677, "W74": 2.693, "W70": 2.713, "W40": 2.732, "W78": 2.744, "W48": 2.749, "W52": 2.756, "W44": 2.789, "W39": 3.117, "W59": 3.138, "W58": 3.138, "W53": 3.248, "W64": 3.295}, "bader_charge": 0.02, "W 4f shift, eV": {"r²SCAN": -0.12, "LAK": -0.1, "PBEsol": -0.14}, "parts_of_PBEsol's_shift_eV": {"initial_state": -0.2, "final_state": 0.06}, "W 4f₇/₂ binding energy from the Fermi level, eV": {"r²SCAN": 30.86, "LAK": 30.94, "PBEsol": 30.91}}, {"atom": "Zr93", "place": "2.6 Å into the orthorhombic Hf₀.₅Zr₀.₅O₂ from the electrode's outer plane at interface 1", "bonds_angstrom": {"O81": 2.048, "O101": 2.15, "O88": 2.156, "O84": 2.177, "O107": 2.273, "O113": 2.302, "O266": 2.331}, "bader_charge": 2.53, "Zr 3d binding energy from the Fermi level, less that of gaseous ZrF₄ from the vacuum, eV": {"r²SCAN": -9.63, "LAK": -9.58, "PBEsol": -9.52}, "its_gain_of_electrons_with_the_hole_in_r²SCAN": 0.59}], "with_the_defect": [{"place": "in the electrode's outer plane at interface 1", "new_bonds_angstrom": {"W1–O258": 2.5, "W10–O272": 2.41, "W59–O88": 2.25, "W65–O88": 2.29, "W66–O88": 2.08, "W69–O264": 2.21, "W72–O262": 2.14, "W75–O81": 2.15, "W76–O260": 2.17, "W78–O82": 2.3, "Hf241–O273": 2.41, "Hf245–O269": 2.75}, "broken_bonds_angstrom": {"W2–O255": 2.8, "W4–O273": 3.04, "W66–O81": 2.76, "W67–O265": 2.85, "W68–O264": 2.85, "W74–O266": 2.97, "W78–O88": 3.6, "O88–Zr98": 4.11}, "atoms_with_a_hole": [{"atom": "O88", "which": "1.4 Å from the defect's centre", "place": "0.3 Å outside the electrode's outer plane at interface 1", "bonds_angstrom": {"W66": 2.078, "Zr93": 2.221, "W59": 2.25, "W65": 2.292}, "bader_charge": -1.22, "O 1s shift, eV": {"r²SCAN": -0.34, "LAK": -0.4, "PBEsol": -0.18}, "parts_of_PBEsol's_shift_eV": {"initial_state": 0.78, "final_state": -0.96}, "O 1s binding energy from the Fermi level, eV": {"r²SCAN": 530.37, "LAK": 530.25, "PBEsol": 530.65}, "change_eV": {"r²SCAN": -0.62, "LAK": -0.6, "PBEsol": -0.57}, "parts_of_PBEsol's_change_eV": {"initial_state": -0.14, "final_state": -0.43}}, {"atom": "W65", "which": "2.9 Å from the defect's centre", "place": "1.4 Å into the electrode from the electrode's outer plane at interface 1", "bonds_angstrom": {"O88": 2.292, "W66": 2.724, "W78": 2.745, "W52": 2.794, "W44": 2.817, "W40": 2.843, "W48": 2.849, "W74": 2.876, "W58": 3.133, "W39": 3.222, "W64": 3.262, "W53": 3.319}, "bader_charge": 0.3, "W 4f shift, eV": {"r²SCAN": 0.25, "LAK": 0.27, "PBEsol": 0.21}, "parts_of_PBEsol's_shift_eV": {"initial_state": 0.28, "final_state": -0.07}, "W 4f₇/₂ binding energy from the Fermi level, eV": {"r²SCAN": 31.23, "LAK": 31.3, "PBEsol": 31.26}, "change_eV": {"r²SCAN": 0.37, "LAK": 0.37, "PBEsol": 0.35}, "parts_of_PBEsol's_change_eV": {"initial_state": 0.48, "final_state": -0.13}}, {"atom": "Zr93", "which": "2.9 Å from the defect's centre", "place": "2.4 Å into the orthorhombic Hf₀.₅Zr₀.₅O₂ from the electrode's outer plane at interface 1", "bonds_angstrom": {"O81": 2.039, "O84": 2.086, "O88": 2.221, "O101": 2.246, "O266": 2.257, "O107": 2.38, "O113": 2.494}, "bader_charge": 2.66, "Zr 3d binding energy from the Fermi level, less that of gaseous ZrF₄ from the vacuum, eV": {"r²SCAN": -8.87, "LAK": -8.79, "PBEsol": -8.86}, "its_gain_of_electrons_with_the_hole_in_r²SCAN": 0.92, "change_eV": {"r²SCAN": 0.76, "LAK": 0.79, "PBEsol": 0.65}, "parts_of_PBEsol's_change_eV": {"initial_state": 0.85, "final_state": -0.2}}], "near_atoms_angstrom": {"O88": [-0.36, -1.32, 0.29], "W59": [-1.63, -0.59, -1.42], "O84": [-1.27, 0.72, 1.75], "W55": [0.17, 2.09, -1.47], "W71": [-2.09, 1.67, 0.01], "W65": [0.85, -2.39, -1.34], "Zr93": [-0.98, -1.23, 2.42], "O261": [1.67, 1.74, 1.69], "W44": [0.51, -0.15, -3.01], "W64": [2.73, 0.27, -1.43], "W66": [-1.49, -3.03, -0.09], "O80": [2.49, -1.56, 1.92], "W77": [2.35, 2.64, 0.0], "W78": [3.18, -1.95, 0.06], "Zr98": [2.48, 0.28, 2.8], "O81": [-2.89, -1.61, 1.81], "O266": [-0.86, -3.38, 1.75]}, "PBEsol's initial-state changes of the near atoms' lines, with no hole, eV": {"O88 1s": -0.14, "W59 4f": 0.4, "O84 1s": -0.43, "W55 4f": 0.08, "W71 4f": 0.0, "W65 4f": 0.48, "Zr93 3d": 0.85, "O261 1s": 0.03, "W44 4f": -0.04, "W64 4f": 0.16, "W66 4f": -0.34, "O80 1s": 0.39, "W77 4f": 0.05, "W78 4f": -0.21, "Zr98 3d": 0.1, "O81 1s": 0.46, "O266 1s": -0.33}}], "agreement_of_the_functionals_on_the_changes": {"margin": 0.1, "all methods": {"on_each_atom's_sign": {"agree": 3, "disagree": 0}, "on_each_pair's_order": {"agree": 3, "disagree": 0}}, "LAK against r²SCAN": {"on_each_atom's_sign": {"agree": 3, "disagree": 0}, "on_each_pair's_order": {"agree": 3, "disagree": 0}, "mean_difference": 0.0167, "mean_absolute_difference_as_percent_of_the_mean_size": 2.9, "mean_absolute_difference_in_changes_between_atoms_as_percent_of_their_mean_size": 2.2}, "PBEsol against r²SCAN": {"on_each_atom's_sign": {"agree": 3, "disagree": 0}, "on_each_pair's_order": {"agree": 3, "disagree": 0}, "mean_difference": -0.0267, "mean_absolute_difference_as_percent_of_the_mean_size": 10.3, "mean_absolute_difference_in_changes_between_atoms_as_percent_of_their_mean_size": 11.6}}, "median minutes for one hole on 32 CPUs, with each functional starting from the last one's orbitals": {"PBEsol": 19.7, "r²SCAN": 13.4, "LAK": 16.3}, "run_times": ["single points of the ground state in VASP, in PBEsol, then r²SCAN, then LAK, 2 runs (273 to 274 atoms): 1,696 to 2,642 s each on 32 vCPUs (AMD EPYC, Intel Xeon).", "single points with a core hole in VASP, in PBEsol, then r²SCAN, then LAK, 13 runs (273 to 274 atoms): 1,384 to 7,012 s each on 32 vCPUs (AMD EPYC, Intel Xeon)."]}